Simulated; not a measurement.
{"formula": "Li2AgScF6", "space_group": "R3", "property": "electric field gradients and quadrupole couplings", "method": {"name": "r²SCAN", "program": "dft", "known_error": "In our tests on 74 crystals, 83 quadrupole couplings of various elements lay typically 10% from the measured ones, and within 25% four times in five, though small ones can be far off."}, "notes": ["The gradients are for atoms at rest. Vzz is the tensor's principal value of largest size. A coupling is the size of eQVzz/h, for the isotope's tabulated quadrupole moment Q (Stone, IAEA, INDC(NDS)-0833, 2021). A site's number counts its element's sites in the structure's order.", "The remaining notes are on the crystal's structure and ground state.", "r²SCAN puts Cu's and Ag's filled d levels too high, so such a compound's gap is typically 1 to 2 eV too narrow, and can close."], "caution": "Some of these results are doubtful; see the notes after them.", "values": {"sites": {"Li1": {"Vzz_1e21_V_per_m2": 0.038, "asymmetry": 0.0, "isotope": "7Li", "quadrupole_coupling_size_MHz": 0.037, "highest_NQR_line_MHz": 0.018}, "Li2": {"Vzz_1e21_V_per_m2": 0.044, "asymmetry": 0.0, "isotope": "7Li", "quadrupole_coupling_size_MHz": 0.043, "highest_NQR_line_MHz": 0.021}, "Ag": {"Vzz_1e21_V_per_m2": 5.16, "asymmetry": 0.0}, "Sc": {"Vzz_1e21_V_per_m2": 1.33, "asymmetry": 0.0, "Vzz_axis": "along c", "isotope": "45Sc", "quadrupole_coupling_size_MHz": 7.05, "highest_NQR_line_MHz": 1.51}, "F1": {"Vzz_1e21_V_per_m2": 2.52, "asymmetry": 0.91}, "F2": {"Vzz_1e21_V_per_m2": 2.43, "asymmetry": 0.28}}}, "structure": {"cell": {"a": 5.338, "c": 14.333}, "sites": [["Li", "3a", 0, 0, 0], ["Li", "3a", 0, 0, 0.493], ["Ag", "3a", 0, 0, 0.2241], ["Sc", "3a", 0, 0, 0.7011], ["F", "9b", 0.0093, 0.3407, 0.0954], ["F", "9b", 0.0193, 0.5906, 0.2723]], "relaxed_in": "r²SCAN", "starting_structure": "a calculated one from the Alexandria database"}, "ground_state": {"method": "r²SCAN", "program": "dft", "energy_above_hull_meV_per_atom": 38, "magnetic_order": "none"}, "notes_on_the_results": {"notes": ["Where the asymmetry is near 1, Vzz's sign and axis say little."]}, "run_times": {"this_property": ["r²SCAN single point with electric field gradients (10 atoms, 7×7×7 k-mesh): 23 s on 4 vCPUs (Intel Xeon)."]}}